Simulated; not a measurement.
{"formula": "Cs2MgU3O12", "space_group": "R-3m", "property": "electric field gradients and quadrupole couplings", "method": {"name": "r²SCAN", "program": "dft", "known_error": "In our tests on 74 crystals, none a known magnet or with a U, 83 quadrupole couplings lay typically 10% from the measured ones, but small ones can be far off, and in four salts with nearly degenerate d orbitals Fe's Mössbauer splittings were mostly 1.6 to 3 times too large."}, "notes": ["The gradients are for atoms at rest. Vzz is the tensor's principal value of largest size. A coupling is the size of eQVzz/h, for the isotope's tabulated quadrupole moment Q (Stone, IAEA, INDC(NDS)-0833, 2021). A site's number counts its element's sites in the structure's order.", "Spin–orbit coupling is left out, which can move the gradients at and beside U. In our tests it moved some heavy elements' by next to nothing, and Bi's in Bi₂Se₃ by over half.", "The gradients are those of the magnetic state, whose order, uneven filling of the orbitals or slight distortion can give a site a gradient or an asymmetry that the structure's symmetry forbids. Where it makes a site's atoms differ, the largest is given. An NQR line leaves out the hyperfine field of that order, which would split it.", "The remaining notes are on the crystal's structure and ground state.", "The ground state's two gaps alone don't show whether spin–orbit coupling has inverted the bands.", "Without a U, r²SCAN can turn an insulating oxide or halide with moments into a metal.", "r²SCAN can give a metal moments that are too large, or that the real one lacks, and can choose the wrong order."], "caution": "Some of these results are doubtful; see the notes after them.", "structure": {"cell": {"a": 7.998, "c": 17.582}, "sites": [["Cs", "6c", 0, 0, 0.3756], ["Mg", "3a", 0, 0, 0], ["U", "9d", 0.5, 0, 0.5], ["O", "18h", 0.1253, 0.8747, 0.9361], ["O", "18h", 0.1278, 0.8722, 0.1915]], "relaxed_in": "r²SCAN", "starting_structure": "a calculated one from the Alexandria database"}, "values": {"sites": {"Cs": {"Vzz_1e21_V_per_m2": 1.57, "asymmetry": 0.0, "isotope": "133Cs", "quadrupole_coupling_size_MHz": 0.13, "highest_NQR_line_MHz": 0.028}, "Mg": {"Vzz_1e21_V_per_m2": 0.49, "asymmetry": 0.0, "Vzz_axis": "along c", "isotope": "25Mg", "quadrupole_coupling_size_MHz": 2.35, "highest_NQR_line_MHz": 0.705}, "U": {"Vzz_1e21_V_per_m2": null}, "O1": {"Vzz_1e21_V_per_m2": 4.83, "asymmetry": 0.06, "isotope": "17O", "quadrupole_coupling_size_MHz": 2.99, "highest_NQR_line_MHz": 0.896}, "O2": {"Vzz_1e21_V_per_m2": -2.05, "asymmetry": 0.01, "isotope": "17O", "quadrupole_coupling_size_MHz": 1.27, "highest_NQR_line_MHz": 0.38}}}, "ground_state": {"method": "r²SCAN", "program": "dft", "energy_above_hull_meV_per_atom": 99, "magnetic_order": "ferromagnetic", "kind_of_order_is_decided_in_this_method": false}, "notes_on_the_results": {"notes": ["In 10²¹ V/m², Vzz comes out as +107 (asymmetry 0.01) at U. That isn't given as a value, since the f shell may be partly filled, and this calculation can't be relied on for which of its orbitals are filled.", "At Cs, O1 and O2, a coarser mesh of k-points may change the gradient by up to a quarter, or by 0.04 × 10²¹ V/m² where it is small.", "The remaining notes are on the crystal's structure and ground state.", "The magnetic order is undecided, since the lowest states are too close to rank with confidence.", "The ground state's Fermi level lies about 0.5 eV below a gap of about 1.8 eV, with 2 holes between them for every 18 atoms.", "The moments vanish in a run with spin–orbit coupling, so the magnetic order that is given may exist only without it."]}, "run_times": {"this_property": ["r²SCAN single point with electric field gradients, 2 runs (18 atoms, spin-polarised): 82 s (7×7×7 k-mesh) and 3.5 min (676 k-points) on 16 vCPUs (Intel Xeon)."]}}